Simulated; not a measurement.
{"material": "amorphous SiO₂/largely crystalline HfO₂ with an oxide layer of 50% Ce and 50% Li", "family": "dipole layers between amorphous silica and largely crystalline hafnia", "design": {"dopant": "Li", "codopant": "Ce", "share": 50}, "added_cations_1e14_per_cm2": {"Ce": 3.63, "Li": 3.63}, "method": "Learned potentials made this structure. NEP89 quenched the two films, and PET-MAD relaxed them, and then, with every mass set to 25 u, melted the middle of the stack at 5000 K, held it at 3200 K for 4.5 ps, cooled it to 1400 K in 9 ps and then to 100 K, and relaxed it. r²SCAN at 500 eV (PAW, Γ point, dipole correction) then relaxed it for up to 12 steps, towards 0.12 eV/Å. Atoms tagged 0 stayed where the potentials put them, and those tagged 2 moved as one body. The undoped stacks' and crystalline oxides' values were calculated beforehand in the DFT code, with the same PAW files. A threshold shift is the vacuum step of a blank, which is the same stack with a layer of HfO₂, less this stack's.", "check_against_measurements": "This method missed its check: for six elements, differences between mean shifts were 0.32 V off, where 0.25 was allowed and predicting no change gives 0.44. That supports a large change's direction, and not its size. The other quantities are unchecked. No measured shift was compared for Ce. No measured shift was compared for Li.", "limits": "There is no silicon channel, gate metal or fixed charge, and the layer was put at the interface by hand. The potentials have no explicit long-range electrostatics. PET-MAD's energies favour large dipoles more than r²SCAN's do, so it probably exaggerates differences between layers. The slab's free faces can set its gap. The melt's height is fixed by an assumed volume for each oxide, which the added thickness mostly repeats.", "note": "This is one small glass. Its step scatters from glass to glass by 0.6 to 1.2 V, depending on the layer, so only the mean of many is a prediction. A state's shares are as the DFT code divides it among the atoms, and another division would give other shares.", "zero_of_the_shifts": "The blank only adds HfO₂ to HfO₂, which should shift nothing, yet its vacuum step lies 0.26 ± 0.05 V from that of the stack with no layer, for an unknown cause. So the zero of these shifts is unsure by about that much, and those from the blank were mostly more negative than the measured ones.", "threshold_shift_of_all_cells_V": {"mean": -0.729, "standard_error": 0.064, "cells": 121, "mean_from_the_stack_with_no_layer": -0.467}, "r2SCAN": {"vacuum_step_hafnia_less_silica_eV": -0.318, "slab_gap_eV": 0.854, "highest_filled_state_shares": {"O": 0.9, "Si": 0.01, "Hf": 0.03, "Li": 0.01, "Ce": 0.06}, "lowest_empty_state_shares": {"O": 0.04, "Si": 0.0, "Hf": 0.0, "Li": 0.0, "Ce": 0.96}, "threshold_shift_V": -0.229, "largest_force_left_eV_per_angstrom": 0.214, "dopants": {"Ce": {"effective_coordination_number": 4.14, "oxygen_bond_angstrom": 2.16, "share_of_its_oxygens_on_Si": 0.81, "share_of_its_oxygens_on_Hf": 0.12}, "Li": {"effective_coordination_number": 2.94, "oxygen_bond_angstrom": 1.946, "share_of_its_oxygens_on_Si": 0.83, "share_of_its_oxygens_on_Hf": 0.17}}, "Si_O_Si_bridges": 39, "oxygens_on_one_Si": 18, "O_O_bonds": 0}, "structure_from_the_learned_potentials": {"cell_angstrom": [10.5, 10.5, 29.0], "elements": "O O Si Si O O O O O Si O O O Si Si Si O O Si O Si O O Si O Si O Si O O O O O O O Si Si O Si O Si Si Si O O O Si Si O Si O O O O Si O O Si O O O O O O Si O O O O O Si O Hf O O O O Hf Hf Hf O O O O O Hf O Hf O Hf O O O O Hf Hf O O Hf O O O Hf Hf Hf O O O O Hf O O Hf O O Hf Hf O O O O O O O O Hf O Hf O O O O Hf O O O Hf Hf O Hf O O Hf O O O Li Li O O Ce O O O O Li O O Ce Ce Li Ce", "tags": "010111000101001111101011001110110110000000100001010000011011101101010011221212221111212121112222121211121222112221121122122111121112122122211212111111111111111111", "positions_angstrom": [[4.548, 9.423, 6.484], [9.728, 3.69, 9.533], [1.286, 8.733, 9.094], [2.421, 1.948, 9.51], [3.565, 2.05, 17.848], [7.404, 0.316, 12.438], [8.358, 1.677, 8.655], [8.595, 7.397, 7.948], [8.01, 4.345, 7.76], [6.322, 7.736, 13.284], [7.079, 8.586, 5.995], [2.855, 0.709, 10.398], [4.397, 6.359, 8.871], [4.321, 5.8, 7.375], [7.263, 10.459, 14.08], [6.331, 2.91, 14.969], [8.975, 8.805, 10.159], [6.271, 9.177, 14.127], [9.416, 4.708, 10.749], [0.946, 1.65, 8.637], [9.317, 7.465, 9.394], [2.76, 8.645, 8.406], [6.387, 0.881, 10.057], [6.738, 4.036, 12.175], [8.089, 6.135, 5.769], [7.242, 4.876, 6.415], [6.045, 2.613, 11.87], [6.143, 1.052, 11.638], [6.847, 1.363, 14.732], [6.336, 0.711, 5.513], [8.581, 9.981, 14.888], [4.858, 7.066, 13.385], [6.229, 2.314, 7.552], [8.324, 7.58, 16.24], [2.053, 3.62, 13.068], [0.662, 1.818, 7.026], [0.393, 9.435, 6.419], [3.767, 2.085, 8.486], [6.037, 2.273, 5.954], [2.039, 2.406, 6.45], [8.977, 3.139, 8.224], [6.831, 1.205, 8.553], [3.262, 10.376, 11.764], [0.237, 0.528, 6.12], [6.647, 10.227, 7.932], [4.456, 2.57, 5.814], [3.451, 2.866, 7.069], [1.195, 7.598, 14.987], [1.895, 8.942, 5.977], [1.875, 4.3, 11.65], [9.952, 2.892, 6.941], [6.951, 3.549, 5.443], [3.434, 4.455, 7.351], [9.718, 8.455, 5.826], [8.378, 7.651, 6.361], [6.834, 3.999, 13.796], [2.177, 3.308, 10.364], [3.227, 8.516, 6.832], [0.171, 8.681, 15.573], [0.324, 4.926, 11.521], [3.309, 8.738, 11.46], [3.613, 6.975, 6.504], [4.83, 0.28, 12.063], [6.392, 8.06, 11.665], [6.135, 9.835, 6.434], [8.9, 6.151, 10.251], [0.512, 7.299, 9.27], [0.38, 6.407, 14.254], [0.296, 9.447, 8.032], [5.799, 5.492, 6.809], [9.165, 8.954, 16.013], [1.052, 9.383, 10.529], [1.424, 0.195, 22.027], [5.259, 8.949, 21.548], [9.155, 7.349, 19.322], [0.056, 0.199, 23.5], [1.005, 1.947, 17.94], [9.262, 1.944, 23.128], [1.424, 7.195, 22.026], [9.262, 8.943, 23.13], [5.876, 5.146, 11.448], [6.314, 1.844, 17.989], [1.151, 0.237, 19.886], [2.386, 7.254, 16.018], [5.304, 7.198, 23.506], [7.574, 7.054, 18.113], [8.116, 0.194, 23.556], [4.908, 5.415, 19.402], [2.536, 1.945, 21.744], [10.188, 5.436, 19.388], [9.23, 9.615, 17.505], [3.938, 10.463, 19.153], [0.057, 7.198, 23.501], [8.116, 3.695, 23.555], [4.009, 8.944, 23.131], [6.673, 7.195, 22.032], [7.158, 3.643, 16.144], [0.009, 5.451, 21.543], [2.303, 0.391, 17.925], [7.784, 1.945, 21.744], [2.541, 0.304, 15.98], [9.105, 0.163, 19.773], [7.57, 3.642, 18.174], [1.424, 3.695, 22.027], [5.212, 8.939, 19.49], [8.116, 7.194, 23.557], [5.305, 0.197, 23.505], [7.785, 5.446, 21.743], [3.825, 3.688, 19.67], [4.905, 1.947, 19.39], [7.787, 8.944, 21.744], [5.305, 3.697, 23.506], [4.008, 5.444, 23.132], [1.469, 8.948, 18.042], [1.101, 3.729, 19.831], [4.009, 1.944, 23.133], [7.685, 0.309, 18.356], [6.413, 7.174, 19.919], [0.01, 8.949, 21.544], [5.258, 5.45, 21.549], [3.923, 7.412, 19.219], [0.056, 3.696, 23.499], [2.864, 3.696, 23.555], [0.977, 5.447, 17.865], [9.808, 3.965, 14.787], [10.214, 2.0, 19.456], [6.336, 3.689, 19.847], [6.674, 0.194, 22.033], [6.387, 0.206, 19.962], [9.063, 3.745, 19.688], [1.128, 7.158, 19.873], [2.864, 0.195, 23.555], [2.28, 7.0, 18.048], [0.009, 1.95, 21.542], [2.538, 8.945, 21.74], [8.792, 1.97, 17.946], [9.26, 5.445, 23.129], [6.673, 3.695, 22.032], [5.258, 1.95, 21.548], [2.332, 3.688, 18.026], [7.569, 6.817, 13.726], [2.863, 7.195, 23.554], [10.443, 9.038, 19.408], [2.536, 5.445, 21.742], [2.639, 5.773, 11.505], [2.454, 0.482, 12.999], [3.732, 7.912, 14.575], [9.975, 10.363, 9.863], [8.297, 4.057, 11.701], [4.75, 2.794, 14.937], [8.652, 5.379, 15.005], [6.283, 5.494, 17.959], [8.776, 5.333, 17.728], [2.088, 3.505, 15.977], [3.528, 5.371, 17.87], [1.145, 4.544, 14.606], [1.994, 8.268, 13.725], [6.586, 8.974, 17.98], [4.665, 6.842, 11.005], [2.759, 1.983, 14.694], [7.51, 9.284, 11.007], [1.222, 7.542, 11.96]]}, "structure_after_r2SCAN": {"cell_angstrom": [10.5, 10.5, 29.0], "elements": "O O Si Si O O O O O Si O O O Si Si Si O O Si O Si O O Si O Si O Si O O O O O O O Si Si O Si O Si Si Si O O O Si Si O Si O O O O Si O O Si O O O O O O Si O O O O O Si O Hf O O O O Hf Hf Hf O O O O O Hf O Hf O Hf O O O O Hf Hf O O Hf O O O Hf Hf Hf O O O O Hf O O Hf O O Hf Hf O O O O O O O O Hf O Hf O O O O Hf O O O Hf Hf O Hf O O Hf O O O Li Li O O Ce O O O O Li O O Ce Ce Li Ce", "tags": "010111000101001111101011001110110110000000100001010000011011101101010011221212221111212121112222121211121222112221121122122111121112122122211212111111111111111111", "positions_angstrom": [[4.548, 9.423, 6.484], [9.725, 3.684, 9.527], [1.286, 8.733, 9.094], [2.412, 1.967, 9.512], [3.062, 2.18, 17.814], [7.343, 0.357, 12.442], [8.358, 1.677, 8.655], [8.595, 7.397, 7.948], [8.01, 4.345, 7.76], [6.14, 7.818, 13.328], [7.079, 8.586, 5.995], [2.823, 0.706, 10.385], [4.397, 6.359, 8.871], [4.321, 5.8, 7.375], [7.158, 10.508, 14.07], [6.172, 2.923, 14.952], [8.96, 8.777, 10.182], [6.086, 9.289, 14.129], [9.356, 4.686, 10.739], [0.946, 1.65, 8.637], [9.312, 7.448, 9.398], [2.76, 8.645, 8.406], [6.37, 0.931, 10.046], [6.659, 4.018, 12.171], [8.089, 6.135, 5.769], [7.242, 4.876, 6.415], [5.92, 2.61, 11.88], [6.082, 1.058, 11.615], [6.799, 1.398, 14.789], [6.336, 0.711, 5.513], [8.483, 9.908, 14.786], [4.662, 7.179, 13.44], [6.229, 2.314, 7.552], [7.615, 7.722, 16.269], [1.977, 3.668, 13.056], [0.662, 1.818, 7.026], [0.393, 9.435, 6.419], [3.767, 2.085, 8.486], [6.037, 2.273, 5.954], [2.039, 2.406, 6.45], [8.977, 3.139, 8.224], [6.831, 1.205, 8.553], [3.209, 10.438, 11.791], [0.237, 0.528, 6.12], [6.647, 10.227, 7.932], [4.456, 2.57, 5.814], [3.451, 2.866, 7.069], [0.955, 7.719, 14.954], [1.895, 8.942, 5.977], [1.808, 4.335, 11.635], [9.952, 2.892, 6.941], [6.951, 3.549, 5.443], [3.434, 4.455, 7.351], [9.718, 8.455, 5.826], [8.378, 7.651, 6.361], [6.751, 3.987, 13.79], [2.167, 3.329, 10.365], [3.227, 8.516, 6.832], [-0.43, 8.067, 15.707], [0.251, 4.904, 11.513], [3.149, 8.77, 11.616], [3.613, 6.975, 6.504], [4.806, 0.21, 11.983], [6.241, 8.105, 11.694], [6.135, 9.835, 6.434], [8.863, 6.132, 10.227], [0.512, 7.299, 9.27], [0.635, 6.492, 13.914], [0.296, 9.447, 8.032], [5.799, 5.492, 6.809], [8.717, 8.888, 16.041], [1.013, 9.408, 10.512], [0.839, 0.35, 22.023], [4.674, 9.104, 21.544], [8.614, 7.502, 19.323], [-0.53, 0.354, 23.496], [0.492, 2.108, 17.911], [8.676, 2.099, 23.123], [0.838, 7.35, 22.022], [8.676, 9.098, 23.126], [5.788, 5.16, 11.493], [5.808, 1.991, 17.985], [0.595, 0.398, 19.864], [2.138, 7.5, 16.009], [4.719, 7.353, 23.502], [7.006, 7.194, 18.167], [7.531, 0.349, 23.551], [4.366, 5.554, 19.396], [1.951, 2.1, 21.739], [9.682, 5.583, 19.373], [8.772, 9.702, 17.447], [3.392, 10.612, 19.153], [-0.529, 7.352, 23.496], [7.53, 3.85, 23.55], [3.423, 9.098, 23.127], [6.087, 7.35, 22.028], [6.862, 3.729, 16.163], [-0.576, 5.606, 21.539], [1.776, 0.539, 17.917], [7.199, 2.1, 21.74], [2.064, 0.393, 15.988], [8.563, 0.271, 19.744], [7.059, 3.771, 18.226], [0.838, 3.85, 22.022], [4.657, 9.102, 19.497], [7.53, 7.349, 23.553], [4.719, 0.352, 23.5], [7.2, 5.601, 21.739], [3.281, 3.822, 19.641], [4.379, 2.086, 19.376], [7.201, 9.099, 21.74], [4.719, 3.852, 23.502], [3.423, 5.599, 23.128], [0.937, 9.097, 18.023], [0.554, 3.893, 19.81], [3.424, 2.098, 23.129], [7.167, 0.432, 18.343], [5.84, 7.317, 19.915], [-0.576, 9.104, 21.539], [4.673, 5.604, 21.545], [3.379, 7.575, 19.209], [-0.53, 3.851, 23.494], [2.278, 3.851, 23.55], [0.457, 5.613, 17.815], [9.594, 4.315, 14.737], [9.702, 2.138, 19.441], [5.778, 3.831, 19.855], [6.088, 0.349, 22.028], [5.843, 0.365, 19.944], [8.528, 3.891, 19.689], [0.589, 7.3, 19.853], [2.279, 0.349, 23.551], [1.766, 7.165, 18.029], [-0.576, 2.105, 21.537], [1.952, 9.1, 21.736], [8.284, 2.091, 17.959], [8.675, 5.6, 23.124], [6.087, 3.85, 22.028], [4.672, 2.105, 21.544], [1.83, 3.833, 17.995], [7.404, 6.917, 13.734], [2.278, 7.35, 23.549], [9.914, 9.169, 19.398], [1.951, 5.6, 21.738], [2.556, 5.822, 11.479], [2.47, 0.623, 13.008], [3.514, 8.217, 14.581], [9.924, 10.367, 9.804], [8.188, 4.014, 11.617], [4.607, 2.755, 14.873], [8.26, 5.483, 15.228], [5.761, 5.602, 17.956], [8.256, 5.494, 17.749], [1.763, 3.651, 15.944], [3.002, 5.53, 17.876], [0.947, 4.628, 14.481], [1.498, 8.76, 13.81], [6.053, 9.122, 18.001], [4.597, 6.836, 11.012], [2.536, 2.086, 14.757], [7.551, 9.214, 11.154], [1.189, 7.65, 12.035]]}, "run_times": ["melt and quench of 2 cells with the learned potential PET-MAD, 64 runs (162 atoms): 2,129 to 5,358 s each on 4 vCPUs (AMD EPYC, Intel Xeon).", "r²SCAN relaxation, 128 runs (162 atoms): 332 to 5,263 s each on 16 vCPUs (AMD EPYC, Intel Xeon).", "HSE06 single point, 4 runs (162 atoms): 456 to 1,578 s each on 16 vCPUs (AMD EPYC, Intel Xeon)."]}